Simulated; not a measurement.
{"formula": "Rh5CuZn6", "space_group": "Immm", "property": "plasma frequency and Fermi velocity", "method": {"name": "r²SCAN", "program": "The DFT code and BoltzTraP2 26.3.1", "known_error": "In our tests on 28 metals, its plasma frequencies missed the measured ones by 13% in the median and were mostly too high, most of all in the magnets Fe and FeSn, at 1.7 and 2.6 times the measured."}, "notes": ["BoltzTraP2 interpolated the bands from 1513 irreducible k-points. The sums over the Fermi surface are at 300 K, without spin–orbit coupling. The plasma frequency is Drude's, unscreened. All electrons are taken to have one mean free path λ, which isn't calculated. Correlations that make electrons heavier are left out."], "structure": {"cell": {"a": 4.183, "b": 6.014, "c": 12.57}, "sites": [["Rh", "2a", 0, 0, 0], ["Rh", "4i", 0, 0, 0.3392], ["Rh", "4j", 0.5, 0, 0.1673], ["Cu", "2d", 0.5, 0, 0.5], ["Zn", "4h", 0, 0.2539, 0.5], ["Zn", "8l", 0, 0.2484, 0.1674]], "relaxed_in": "r²SCAN", "starting_structure": "a calculated one from the Alexandria database"}, "values": {"plasma_frequency_eV": 5.13, "rms_fermi_velocity_1e5_m_per_s": 5.69, "resistivity_times_mean_free_path_1e-16_ohm_m2": 12.2, "lowest_plasma_frequency_eV": 4.79, "highest_plasma_frequency_eV": 5.61, "resistivity_times_mean_free_path_along_best_axis_1e-16_ohm_m2": 10.7, "resistivity_times_mean_free_path_along_worst_axis_1e-16_ohm_m2": 13.5}, "ground_state": {"method": "r²SCAN", "program": "dft", "energy_above_hull_meV_per_atom": 0, "magnetic_order": "none"}, "notes_on_the_results": {"notes": ["The plasma frequency is 5.61 eV along a, 4.94 along b and 4.79 along c, with a root mean square of 5.13. On their own k-mesh, these sums have 0.41 states per eV and atom at the Fermi level.", "The resistivity times λ is 10.7 × 10⁻¹⁶ Ω m² along a, 12.8 along b and 13.5 along c, with a harmonic mean of 12.2."]}, "run_times": {"this_property": ["r²SCAN single point with band energies, 8 runs (12 atoms, 320 k-points): from 10 s (bands at 93 k-points) to 35 s (bands at 560 k-points) on 16 vCPUs, summing to 3.1 min.", "BoltzTraP2, band interpolation and Boltzmann transport, 4 runs (12 atoms, 7 bands): from 10 s (221 irreducible k-points) to 24 s (1,513 irreducible k-points) on 4 vCPUs (AMD EPYC), summing to 59 s.", "Together these used 54 vCPU-minutes."]}}